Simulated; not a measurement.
{"formula": "YBi3Se6", "space_group": "P2_1/m", "property": "refractive index and optical absorption", "method": {"name": "r²SCAN+rVV10 by independent particles, moved to HSE06's gap, without excitons, local fields, phonons or spin–orbit coupling", "program": "dft", "known_error": "In our test on PbTe, whose gap spin–orbit coupling nearly closes, this method falsely made it a solar cell of 28% efficiency."}, "notes": ["If p, d or f levels of Bi form a band edge, spin–orbit coupling mixes them, which can brighten a weak or forbidden transition, though not one that parity forbids, and can shrink the spread between polarisations.", "The onsets share the error of HSE06's gap. In our tests on 56 compounds of Tl, Pb or Bi, HSE06 without spin–orbit coupling missed the measured gap by 0.5 eV on average, and was usually too wide.", "Coordinates of k are in the reciprocal axes of the conventional cell.", "The remaining notes are on the crystal's structure and ground state.", "Without spin–orbit coupling, the gap in r²SCAN+rVV10 of a compound of Pb, Bi or Po can be far wider than the real one, as it is in PbTe and Bi₂Te₃.", "With spin–orbit coupling a gap in r²SCAN+rVV10 is usually too narrow, so it needn't be nearer the real one than the gap without."], "caution": "Some of these results are doubtful; see the notes after them.", "structure": {"cell": {"a": 12.107, "b": 4.078, "c": 11.996, "beta": 107.11}, "sites": [["Y", "2e", 0.187, 0.25, 0.0378], ["Bi", "2e", 0.337, 0.25, 0.4323], ["Bi", "2e", 0.5937, 0.25, 0.1497], ["Bi", "2e", 0.9767, 0.25, 0.6933], ["Se", "2e", 0.1198, 0.25, 0.4736], ["Se", "2e", 0.2459, 0.25, 0.8067], ["Se", "2e", 0.5828, 0.25, 0.404], ["Se", "2e", 0.6165, 0.25, 0.9263], ["Se", "2e", 0.7799, 0.25, 0.7656], ["Se", "2e", 0.9641, 0.25, 0.1033]], "relaxed_in": "r²SCAN+rVV10", "starting_structure": "a calculated one from the Alexandria database"}, "values": {"refractive_index_at_long_wavelengths": 3.48, "electronic_permittivity": 12.1, "refractive_index_at_589_nm": 4.43, "refractive_index_at_589_nm_by_polarisation": {"at 32° from c": 4.33, "along b": 4.36, "at 15° from a": 4.59}, "birefringence_at_long_wavelengths": 0.134, "birefringence_at_589_nm": 0.254, "abbe_number": null, "onset_of_direct_absorption_at_1_per_μm_eV": 1.64, "onset_above_band_gap_eV": 0.24, "onset_of_direct_absorption_at_10_per_μm_eV": 2.24, "direct_absorption_at_589_nm_per_μm": 4.7, "efficiency_of_an_ideal_solar_cell_0.5_μm_thick_by_direct_absorption_percent": 24.1}, "ground_state": {"method": "r²SCAN+rVV10", "program": "dft", "energy_above_hull_meV_per_atom": 23, "magnetic_order": "none"}, "notes_on_the_results": {"notes": ["Spin–orbit coupling takes much of HSE06's gap, so this spectrum, which lacks it, may be far from the real one.", "Every transition is moved up by 0.28 eV, which makes the least direct gap 1.52 eV, as in HSE06. The band gap in HSE06 is 1.40 eV, and without phonons nothing is absorbed between the two.", "The transition across r²SCAN+rVV10's least direct gap, at a point near k = (0.03, 0, −0.42), is weak: its Kane energy 2|p|²/m is 0.13 eV, as a mean over polarisations. The first transition at that point whose mean Kane energy is 1 eV or more lies 0.71 eV higher.", "Some polarisation reaches 1 per μm at 1.62 eV, and at 1.83 eV all of them do, a spread of 0.21 eV. The first polarisation lies along b and the last nearly perpendicular to the ab plane, 90° apart.", "Up to 9 eV, the mean ε₂, smoothed by 0.1 eV, has a peak of 20 at 3.7 eV.", "Light of 589 nm lies above the direct gap, so the index there is the real part of a complex one, which we haven't tested and which can change fast with the wavelength. The mean index rises by 0.5539 from 656 to 486 nm, for an Abbe number of 6.2, which doesn't count, since the crystal absorbs at or near those wavelengths.", "Sunlight (AM1.5G) offers 32.8 mA/cm² above the band gap of 1.40 eV, of which a film 500 nm thick on a mirror, with no reflection at its front, absorbs 23.9 by direct transitions. With only the radiative loss of a perfect absorber with that gap, a film's efficiency would be 24.1%.", "Spin–orbit coupling, which is left out, narrows the least direct gap by 0.57 eV, and may move the onsets by as much. The absorption at 589 nm could then be much stronger. A solar cell's efficiency could be far from this one.", "The remaining notes are on the crystal's structure and ground state.", "The ground state's band edges weren't searched for again with spin–orbit coupling, so its gap with that may be too wide."]}, "run_times": {"this_property": ["HSE06 single point with band energies (20 atoms, 36 k-points, bands at 9 k-points): 41 s on 32 vCPUs (AMD EPYC).", "r²SCAN+rVV10 single point with independent-particle optics (20 atoms, 36 k-points, 263 bands, k·p interpolation between the k-points): 44 s on 16 vCPUs (AMD EPYC).", "r²SCAN+rVV10 single point with independent-particle optics (20 atoms, 36 k-points, 1 k-point for the optics, 41 empty bands): 31 s on 16 vCPUs (AMD EPYC).", "Together these used 42 vCPU-minutes."]}}